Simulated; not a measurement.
{"formula": "TlUTiTe5", "space_group": "Pmma", "property": "orbital make-up of the electronic states", "method": {"name": "r²SCAN+rVV10, with Löwdin's projections of the states", "program": "our DFT code", "known_error": "In our tests on 61 crystals, our DFT code and VASP agreed within 0.05 eV on a centre and 1 point on a share nine times in ten, but another choice of orbitals often changes a share by 10 to 60% of itself, and typically moves a centre by 0.1 eV, or by 0.3 for an early metal's d and 0.7 for a metal's p."}, "notes": ["Our DFT code projects the states on free atoms' orbitals, made orthogonal by Löwdin's method, and our own script averages over energy, so counts and shares are approximate.", "A shell's centre is the mean energy of the middle 80% of its filled states, over all its element's atoms, and its marks are the means around their 10% and 90% points. Its count includes its share of the bonds, so a formally empty shell has one too.", "In reality the 5f states of U are much changed by spin–orbit coupling and by correlation, which are left out, so their figures are only a rough guide.", "Densities of states are of both spins, and are converged to about 5%, except beside narrow peaks and in dips. Those at the Fermi level are averaged over about 0.1 eV, so beside a steep edge they take in its tail.", "The rest of the states lies in shells that aren't named, such as most elements' outer s, or in no orbital, as between the atoms. Most metals' empty p shells aren't projected on, so their neighbours' counts and shares take in part of that weight.", "The d shell of U is wide enough to take in part of the neighbours' states, so its weight in the filled states and at the Fermi level can be too high.", "These states are calculated without spin–orbit coupling, which would split Te 5p and Tl 6p.", "The remaining notes are on the crystal's structure and ground state.", "A partly filled 5f shell has several states in r²SCAN, and a calculation can end in one that is up to 0.1 eV per atom above the lowest, with another gap and another ranking of the magnetic orders. In our tests, r²SCAN's volumes for metals with moments on uranium ran from 4% too small to 7% too large.", "DFT can miss strong correlation in the 5f bands of uranium, so the real states at the Fermi level may be quite different.", "r²SCAN+rVV10 can give a metal moments that are too large, or that the real one lacks, and can choose the wrong order."], "caution": "The crystal's structure or ground state is in some doubt; see the notes after the results.", "structure": {"cell": {"a": 6.106, "b": 8.083, "c": 10.27}, "sites": [["Tl", "2e", 0.25, 0, 0.2468], ["U", "2f", 0.25, 0.5, 0.6742], ["Ti", "2b", 0, 0.5, 0], ["Te", "2f", 0.25, 0.5, 0.2256], ["Te", "4h", 0, 0.2382, 0.5], ["Te", "4k", 0.25, 0.2445, 0.8948]], "relaxed_in": "r²SCAN+rVV10", "starting_structure": "a calculated one, made by putting other elements into a structure from the Materials Project or the Crystallography Open Database and relaxing it with the learned potential PET-OMat"}, "values": {"filled_shells": {"Tl 6s": {"electrons_per_atom": 2.0, "centre_eV": -5.47, "lower_mark_eV": -6.2, "upper_mark_eV": -2.5}, "Tl 6p": {"electrons_per_atom": 0.9, "centre_eV": null, "lower_mark_eV": null, "upper_mark_eV": -1.1}, "U 6d": {"electrons_per_atom": 2.6, "centre_eV": null, "lower_mark_eV": null, "upper_mark_eV": -1.2}, "U 5f": {"electrons_per_atom": 3.0, "centre_eV": -0.72, "lower_mark_eV": -2.1, "upper_mark_eV": -0.2}, "Ti 3d": {"electrons_per_atom": 2.8, "centre_eV": -2.21, "lower_mark_eV": -5.4, "upper_mark_eV": -0.5}, "Te 5s": {"electrons_per_atom": 1.8, "centre_eV": -11.05, "lower_mark_eV": -12.1, "upper_mark_eV": -7.9}, "Te 5p": {"electrons_per_atom": 4.2, "centre_eV": -2.62, "lower_mark_eV": -4.7, "upper_mark_eV": -0.8}}, "states_at_the_fermi_level_per_eV_per_atom": 0.28, "mean_states_per_eV_per_atom_in_ranges_from_the_fermi_level": {"−1.5 to 0 eV": 0.73, "−0.3 to 0 eV": 0.51, "0 to 0.3 eV": 0.32, "0 to 1.5 eV": 0.81}, "shares_at_the_fermi_level_percent": {"U 5f": 39, "Te 5p": 37, "Ti 3d": 14, "U 6d": 5, "Te 5s": 2, "Tl 6p": 2, "the rest": 2}, "states_at_the_fermi_level_per_eV_per_atom_of_its_element": {"Tl 6s": 0.003, "Tl 6p": 0.034, "U 6d": 0.1, "U 5f": 0.88, "Ti 3d": 0.32, "Te 5s": 0.008, "Te 5p": 0.17}}, "ground_state": {"method": "r²SCAN+rVV10", "program": "our DFT code", "energy_above_hull_meV_per_atom": 34, "magnetic_order": "antiferromagnetic", "kind_of_order_is_decided_in_this_method": false}, "notes_on_the_results": {"notes": ["Part of Tl 6p lies far down, among the s bands, which pull its lower mark down to −11.6 eV, and can pull its centre too, which comes out at −4.19 eV, so neither is given as a value.", "Part of U 6d lies far down, among the s bands, which pull its lower mark down to −11.0 eV, and can pull its centre too, which comes out at −3.83 eV, so neither is given as a value.", "Energies are from the Fermi level, and states are counted down to −12 eV, or −17 for Tl 6s, Tl 6p, U 6d, Ti 3d, Te 5s and Te 5p. A shell may have gaps between its marks, so its centre is a mean and needn't be a level. Weight in a distant band can pull a mark far out, and the centre too.", "Within 1.5 eV of the Fermi level the density of states, per eV and atom and averaged over about 0.1 eV, is highest (1.54) at +1.15 eV. Within 1.5 eV of the Fermi level it is lowest (0.28) at the Fermi level.", "The remaining notes are on the crystal's structure and ground state.", "The ground state's moments on uranium are the spins alone, without the orbital moments that spin–orbit coupling brings. The real moments on uranium, and their order, may be quite different, and in many such metals they vanish.", "The magnetic order is undecided, since the lowest states are too close to rank with confidence."]}, "run_times": {"this_property": ["Our DFT code, r²SCAN+rVV10 single point with density of states (32 atoms, 72 k-points, 308-point k-mesh for the density of states, spin-polarised): 14 min on 16 vCPUs (Intel Xeon)."]}}